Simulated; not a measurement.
{"formula": "Cu3MnCr8Se16", "space_group": "R3m", "property": "band gap", "method": {"name": "HSE06, without phonons or spin–orbit coupling", "program": "dft", "known_error": "In our tests HSE06 left no gap in two magnets that are measured to have one of about 1 eV or more."}, "notes": ["The calculation keeps the crystal's symmetry, so it could miss a gap that needs orbitals or charges to order, or atoms to pair.", "The remaining notes are on the crystal's structure and ground state.", "Without a U, r²SCAN can turn an insulating sulfide or selenide with moments into a metal, as r²SCAN did GaV₄S₈ in our tests, though most such metals had no gap in HSE06 either.", "r²SCAN can give a metal moments that are too large, or that the real one lacks, and can choose the wrong order."], "values": {"band_gap_eV": 0.0}, "structure": {"cell": {"a": 7.382, "c": 36.198}, "sites": [["Cu", "3a", 0, 0, 0], ["Cu", "3a", 0, 0, 0.1251], ["Cu", "3a", 0, 0, 0.5004], ["Mn", "3a", 0, 0, 0.6255], ["Cr", "3a", 0, 0, 0.3142], ["Cr", "3a", 0, 0, 0.8119], ["Cr", "9b", 0.1651, 0.8349, 0.3971], ["Cr", "9b", 0.165, 0.835, 0.8946], ["Se", "3a", 0, 0, 0.1908], ["Se", "3a", 0, 0, 0.4347], ["Se", "3a", 0, 0, 0.6933], ["Se", "3a", 0, 0, 0.9335], ["Se", "9b", 0.1531, 0.8469, 0.2691], ["Se", "9b", 0.1576, 0.8424, 0.7699], ["Se", "9b", 0.1763, 0.8237, 0.0228], ["Se", "9b", 0.1765, 0.8235, 0.5215]], "relaxed_in": "r²SCAN", "starting_structure": "a guess, made by putting other elements into another crystal's structure, and relaxing or resizing it with learned potentials"}, "ground_state": {"method": "r²SCAN", "program": "dft", "energy_above_hull_meV_per_atom": 2, "band_gap_eV": 0.0, "magnetic_order": "ferromagnetic"}, "notes_on_the_results": {"notes": ["It isn't counted as a half-metal in HSE06: the minority spin has a gap of 1.92 eV, but the Fermi level lies at or beyond its lower edge.", "The remaining notes are on the crystal's structure and ground state.", "The ground state's Fermi level lies about 0.6 eV below a gap of about 0.5 eV, with 3 holes between them for every 28 atoms."]}, "run_times": {"this_property": ["HSE06 single point with band energies, 2 runs (28 atoms, 25 k-points, bands at 7 k-points, spin-polarised): 4.4 to 4.8 min each on 32 vCPUs (AMD EPYC).", "PBEsol+U single point, 6 runs (28 atoms, 4 k-points, spin-polarised): 11 to 28 s each on 4 vCPUs (AMD EPYC), summing to 2.3 min.", "PBEsol+U search for the lowest filling of the orbitals (28 atoms, 4 k-points, spin-polarised, light settings): 29 s on 4 vCPUs (AMD EPYC).", "Together these used 5.1 vCPU-hours."]}}